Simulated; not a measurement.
{"formula": "Ti2CrPd9", "space_group": "P4/mmm", "property": "altermagnetism and spin splitting", "method": {"name": "r²SCAN", "program": "dft", "known_error": "Its classing of a given order agreed with a second analysis for all 137 antiferromagnets in our tests, so it is as sure as the calculated order and structure."}, "notes": ["In the calculated order, spins are opposed in all of the Cr–Cr pairs at 3.90 Å and in none at 5.51 Å. The real crystal's pattern can be another.", "The remaining notes are on the crystal's structure and ground state.", "r²SCAN can give a metal moments that are too large, or that the real one lacks, and can choose the wrong order."], "caution": "The crystal's structure or ground state is in some doubt; see the notes after the results.", "structure": {"cell": {"a": 3.897, "c": 11.7}, "sites": [["Ti", "2g", 0, 0, 0.3299], ["Cr", "1a", 0, 0, 0], ["Pd", "1c", 0.5, 0.5, 0], ["Pd", "2e", 0, 0.5, 0.5], ["Pd", "2h", 0.5, 0.5, 0.3357], ["Pd", "4i", 0, 0.5, 0.1714]], "relaxed_in": "r²SCAN", "starting_structure": "a calculated one from the Alexandria database"}, "values": {"is_altermagnet": false, "largest_spin_moment_within_a_sphere_μB": 3.52}, "ground_state": {"method": "r²SCAN", "program": "dft", "energy_above_hull_meV_per_atom": 0, "magnetic_order": "antiferromagnetic", "kind_of_order_is_decided_in_this_method": false}, "notes_on_the_results": {"notes": ["It isn't an altermagnet, since a translation takes one spin's atoms to the other's, which makes the two spins' bands the same at every k-point. None of the orders that were searched is one.", "The remaining notes are on the crystal's structure and ground state.", "The magnetic order is undecided, since the lowest states are too close to rank with confidence.", "A non-collinear magnetic order, of which none was calculated, is likely to be lower."]}}